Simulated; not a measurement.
{"material": "amorphous Sb₄₁Ge₂₇Se₃₂", "family": "infrared chalcogenide glasses", "design": {"base": "Sb", "second": "Ge", "second_percent": 27, "third": "Se", "third_percent": 32, "fourth": null, "fourth_percent": 0}, "nominal_atomic_percent": {"Ge": 27.0, "Sb": 41.0, "Se": 32.0}, "method": "One cell of this glass, which learned potentials quenched from the melt and DFT then relaxed. One cell's values scatter about the glass's. The melts were cooled under a load, which was chosen to bring six trial glasses near their measured densities. So fast a quench leaves more disorder than a real glass has, and the composition may really crystallise or unmix. VASP then calculated the cells in r²SCAN+rVV10 at one k-point, without spin. A cell counts as relaxed if no force is over 0.15 eV/Å. A learned potential proposes how the ions follow a strain or a field, and directions in which it slides are pinned. That can leave one cell's modulus a fifth too high. The moduli are Voigt's averages, an upper bound. Neighbours are counted within 0.4 Å of the sum of their covalent radii but not across four-membered rings, and their means are over the atoms. The mean bond length averages each kind of bond's median. The formation energy is from the elements' crystals and molecules, whose runs had their own cutoff and k-meshes, with no correction. The electrons' responses are plain r²SCAN's. The spectrum is of independent electrons on a finer mesh, with the empty bands raised by HSE06's shift. Tauc's line is fitted where α is 100,000 to 400,000 per cm. The index is at 1550 nm, from that spectrum alone. The index leaves out the defects' absorption, below the Tauc gap or under 0.25 eV in r²SCAN. A nearly gapless cell's index can be a fifth from the others'.", "check_against_measurements": {"summary": "Against measurements on chalcogenide films and glasses, this method's mean error, and its root-mean-square error in a change, were: density 3% low and 4% (32 cases, and 1 with no value); Young's modulus 14% low and 20% (32 cases); index 7% high and 11% (18 cases); dielectric constant κ 4% high and 24% (8 cases, and 2 with no value); Tauc gap 22% low and 29% (27 cases). Over amorphous materials of all sorts, they were 1% high and 2% for 50 bond lengths, and 1% high and 13% for 53 coordination numbers. Between like materials the Tauc gap did no better than predicting no change. There were too few cases to judge dielectric constant κ. No formation energy or thermal conductivity was compared.", "properties": {"density": {"bar": "met", "least_change_taken_as_resolved": "10%"}, "Young's modulus": {"bar": "missed, with an error in a change of 20%, against a bar of 13% and 44% for predicting no change", "least_change_taken_as_resolved": "22%"}, "refractive index": {"bar": "missed, with an error in a change of 11%, against a bar of 3.5% and 22% for predicting no change", "least_change_taken_as_resolved": "13%"}, "mean bond length": {"bar": "missed, with an error in a change of 2.7% among films, against a bar of 2% and 22% for predicting no change", "least_change_taken_as_resolved": "4%"}, "mean coordination number": {"bar": "missed, with an error in a change of 13% (15% among films), against a bar of 10% and 69% for predicting no change", "least_change_taken_as_resolved": "17%"}}, "failed": {"Tauc gap, between like materials": "an error in a change of 29%, against a bar of 9% and 24% for predicting no change"}}, "atoms_in_the_cell": {"Ge": 26, "Sb": 40, "Se": 31}, "density_g_per_cm3": 5.433, "youngs_modulus_gpa": 35.968, "mean_coordination": 3.031, "mean_bond_length_angstrom": 2.648, "formation_energy_ev_per_atom": -0.022, "refractive_index": 4.807, "tauc_gap_ev": 0.436, "bulk_modulus_gpa": 24.922, "shear_modulus_gpa": 14.279, "hse06_gap_between_levels_at_gamma_ev": 0.586, "failures": ["It gave no response to a field. The electrons didn't reach self-consistency."], "structure_from_the_learned_potential": {"cubic_cell_side_angstrom": 14.14, "positions_angstrom": {"Ge": [[8.164, 13.215, 2.185], [2.325, 10.251, 11.014], [10.4, 11.481, 4.34], [3.084, 2.393, 3.641], [10.285, 7.575, 3.562], [1.075, 13.57, 2.365], [8.247, 11.299, 5.539], [8.044, 7.367, 4.44], [4.866, 1.595, 11.597], [11.349, 5.41, 4.011], [8.488, 12.951, 7.337], [7.029, 5.831, 7.636], [7.245, 9.114, 5.937], [9.288, 10.862, 10.395], [6.564, 7.534, 2.525], [10.871, 12.763, 7.846], [6.461, 4.121, 3.425], [3.68, 5.528, 0.695], [10.475, 3.258, 12.104], [5.828, 0.645, 6.065], [0.531, 7.643, 1.994], [0.786, 7.241, 9.478], [7.858, 5.079, 5.353], [1.878, 10.557, 7.483], [9.9, 5.403, 9.932], [11.738, 9.46, 4.056]], "Sb": [[11.984, 13.391, 5.481], [7.971, 2.927, 13.12], [4.848, 1.508, 0.14], [2.102, 7.536, 13.916], [2.266, 0.014, 14.132], [12.568, 8.677, 9.401], [4.674, 9.635, 5.441], [6.365, 12.226, 3.933], [4.426, 8.266, 8.114], [12.662, 2.136, 13.161], [14.134, 5.067, 1.484], [11.423, 8.865, 12.147], [0.074, 2.338, 5.767], [3.082, 7.685, 10.88], [8.576, 4.052, 1.64], [7.26, 0.975, 10.375], [4.472, 6.006, 3.22], [7.433, 10.227, 13.912], [3.42, 2.909, 8.225], [4.396, 11.827, 11.553], [0.902, 10.414, 13.234], [2.729, 0.12, 7.982], [11.479, 0.034, 0.787], [4.383, 11.422, 7.682], [2.438, 3.169, 0.604], [1.594, 3.539, 12.011], [3.37, 11.542, 0.141], [13.479, 0.277, 11.002], [0.027, 5.885, 12.846], [5.673, 10.005, 2.076], [0.145, 11.472, 5.568], [8.769, 0.206, 12.73], [1.378, 10.915, 2.956], [7.065, 12.299, 9.543], [13.101, 9.82, 1.782], [7.967, 6.661, 0.413], [2.706, 0.187, 10.883], [4.288, 4.21, 11.095], [12.781, 4.374, 7.316], [6.696, 13.049, 14.096]], "Se": [[10.213, 7.82, 1.227], [13.074, 9.228, 5.973], [7.41, 8.223, 8.142], [13.228, 0.751, 2.636], [11.687, 4.253, 1.916], [2.067, 7.99, 3.687], [8.275, 0.83, 6.118], [10.447, 10.428, 8.308], [0.652, 11.077, 9.485], [1.77, 8.076, 7.334], [10.573, 5.704, 12.185], [9.001, 8.61, 11.217], [9.552, 1.02, 2.424], [0.69, 4.908, 8.88], [9.889, 11.549, 2.002], [10.009, 3.989, 5.39], [5.871, 2.541, 7.649], [10.599, 3.151, 9.674], [5.662, 9.418, 12.201], [2.407, 3.607, 5.81], [11.072, 14.074, 9.83], [7.493, 5.196, 9.9], [10.938, 6.847, 8.352], [5.566, 1.891, 3.818], [13.722, 12.786, 13.116], [11.011, 11.449, 11.944], [5.4, 5.427, 13.214], [4.69, 5.758, 7.249], [13.441, 5.685, 5.11], [0.191, 0.739, 7.822], [2.475, 0.076, 4.231]]}}, "structure_relaxed_by_dft": {"cubic_cell_side_angstrom": 14.118, "positions_angstrom": {"Ge": [[8.201, 13.117, 2.063], [2.324, 10.303, 11.033], [10.429, 11.428, 4.258], [3.012, 2.388, 3.641], [10.281, 7.515, 3.559], [1.05, 13.625, 2.34], [8.246, 11.264, 5.422], [8.038, 7.301, 4.419], [4.847, 1.636, 11.314], [11.372, 5.37, 4.027], [8.459, 12.914, 7.218], [7.077, 5.743, 7.597], [7.298, 9.067, 5.92], [9.203, 10.773, 10.275], [6.561, 7.538, 2.506], [10.85, 12.733, 7.75], [6.494, 4.078, 3.371], [3.818, 5.528, 0.647], [10.47, 3.289, 12.18], [5.697, 0.567, 5.991], [0.576, 7.622, 2.267], [0.735, 7.201, 9.748], [7.891, 4.994, 5.327], [1.901, 10.456, 7.567], [9.96, 5.382, 9.935], [11.755, 9.392, 4.06]], "Sb": [[11.966, 13.423, 5.319], [7.826, 2.949, 13.152], [4.841, 1.506, 14.055], [2.252, 7.599, 14.007], [2.163, 0.115, 14.039], [12.584, 8.722, 9.397], [4.691, 9.541, 5.544], [6.368, 12.21, 3.78], [4.512, 8.186, 8.123], [12.713, 2.134, 13.134], [0.257, 4.96, 1.808], [11.395, 8.944, 12.156], [14.069, 2.48, 5.734], [3.111, 7.668, 11.111], [8.605, 4.049, 1.596], [7.416, 0.945, 10.224], [4.525, 5.917, 3.198], [7.334, 10.107, 13.857], [3.2, 2.692, 8.243], [4.367, 11.99, 11.435], [0.917, 10.481, 13.291], [2.383, 14.081, 7.831], [11.459, 0.075, 0.764], [4.426, 11.429, 7.765], [2.531, 3.175, 0.496], [1.589, 3.617, 11.963], [3.421, 11.674, 0.028], [13.373, 0.178, 10.998], [0.119, 5.882, 13.146], [5.49, 9.956, 2.064], [0.132, 11.562, 5.613], [8.823, 0.279, 12.675], [1.29, 11.0, 3.001], [7.066, 12.266, 9.429], [13.104, 9.764, 1.78], [7.992, 6.666, 0.397], [2.545, 0.219, 10.764], [4.207, 4.384, 10.95], [12.637, 4.452, 7.357], [6.75, 12.99, 13.951]], "Se": [[10.259, 7.764, 1.205], [13.128, 9.254, 5.952], [7.512, 8.138, 8.111], [13.163, 0.802, 2.679], [11.849, 4.297, 1.926], [2.098, 8.114, 3.931], [8.161, 0.83, 6.037], [10.411, 10.375, 8.196], [0.562, 11.041, 9.515], [1.803, 7.969, 7.552], [10.664, 5.763, 12.169], [8.967, 8.57, 11.247], [9.494, 0.97, 2.467], [0.533, 4.915, 9.004], [9.964, 11.484, 1.9], [10.028, 3.857, 5.317], [5.674, 2.321, 7.733], [10.719, 3.129, 9.746], [5.681, 9.467, 11.963], [2.348, 3.587, 5.853], [10.898, 14.008, 9.786], [7.552, 5.029, 9.829], [10.955, 6.851, 8.344], [5.511, 1.884, 3.705], [13.499, 12.684, 13.119], [10.872, 11.49, 11.817], [5.504, 5.362, 13.094], [4.757, 5.675, 7.164], [13.394, 5.845, 5.22], [14.061, 0.937, 7.855], [2.472, 0.045, 4.227]]}}, "run_times": ["melt and quench on a learned NEP in LAMMPS, and an anneal on PET-MAD-S 1.6, 6 runs (97 to 103 atoms): 862 to 1,410 s each on 4 vCPUs (AMD EPYC).", "r²SCAN+rVV10 relaxation in VASP, 6 runs (97 to 103 atoms): 428 to 874 s each on 16 vCPUs (AMD EPYC, Intel Xeon).", "a step, with no result, 4 runs: 104 to 9,588 s each on 16 vCPUs (AMD EPYC).", "r²SCAN+rVV10 elastic constants in VASP, 6 runs (97 to 103 atoms): 618 to 1,106 s each on 16 vCPUs (AMD EPYC, Intel Xeon).", "HSE06 levels in VASP, 4 runs (97 to 103 atoms): 131 to 257 s each on 16 vCPUs (AMD EPYC, Intel Xeon).", "r²SCAN optical spectrum in VASP, 4 runs (97 to 103 atoms): 320 to 519 s each on 16 vCPUs (AMD EPYC, Intel Xeon)."]}